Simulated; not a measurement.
{"formula": "KLuW2O8", "space_group": "C2/c", "property": "the electronic and static permittivities, Born charges and optical vibrations at Γ", "method": {"name": "the dielectric response, starting from the crystal as relaxed in PBE+U (U = 6.2 eV on W)", "program": "our DFT code", "run_in": "PBE+U", "as_run": ["Our DFT code calculated the response to a field and the vibrations at Γ by perturbation theory in PBE+U, for the relaxed crystal."], "by_quantity": ["birefringence: PBE+U, of the electrons alone, at long wavelengths; in size", "refractive index: PBE+U, of the electrons alone, at long wavelengths"], "in_general": "Perturbation theory gives the electronic permittivity and, except in most magnets, the Born charges. Where it can't take the ground state's functional, another stands in. Harmonic vibrations give the ions' part. Against measurements, r²SCAN's electronic permittivity was typically 5% off (HSE06's 2%), at worst 31% high or 66% low, and the top frequency 3%. Across 120 crystals, r²SCAN's static permittivity was typically 4% off below 20, and 21% above. Our DFT code gives the electrons' response and force constants. A repeat uses VASP. Our own scripts take slopes where runs give only forces or Berry phases, impose symmetry and sum rules, find the modes, and apply Gonze and Lee's formulas."}, "notes": ["Our DFT code calculated the response to a field and the vibrations at Γ by perturbation theory in PBE+U, for the relaxed crystal."], "structure": {"cell": {"a": 10.867, "b": 10.401, "c": 7.531, "beta": 131.06}, "sites": [["K", "4e", 0, 0.2049, 0.25], ["Lu", "4e", 0, 0.7753, 0.25], ["W", "8f", 0.1975, 0.4995, 0.2312], ["O", "8f", 0.0179, 0.3901, 0.9626], ["O", "8f", 0.1322, 0.0916, 0.6933], ["O", "8f", 0.1913, 0.4275, 0.4444], ["O", "8f", 0.2116, 0.1532, 0.1181]], "relaxed_in": "PBE+U (U = 6.2 eV on W)", "starting_structure": "a measured one from the Crystallography Open Database"}, "values": {"electronic_permittivity": 4.31, "static_permittivity": 14.8, "refractive_index": 2.076, "birefringence": 0.121, "lowest_optical_vibration_at_Γ_in_cm⁻¹": 55, "highest_vibration_at_Γ_without_the_longitudinal_shift_in_cm⁻¹": 903, "highest_vibration_at_Γ_with_the_longitudinal_shift_in_cm⁻¹": 904}, "notes_on_the_results": {"notes": ["Electronic permittivity ε∞, with the ions held: 4.07 along b, and from 4.29 to 4.57 in the plane of a and c, with a mean of 4.31. Well below the gap and above the vibrations, the mean gives a refractive index of 2.076, and the birefringence is 0.121.", "Born charges in e, as means over directions, with their range over an element's sites: K +1.27, Lu +4.68, W +6.00, O −2.43 to −2.17.", "Static permittivity, with the ions free and the cell held: 12.9 along b, and from 13.3 to 18.3 in the plane of a and c, with a mean of 14.8. Of the 10.5 that the ions add to the mean, 1.76 comes from the vibration at 251 cm⁻¹ (kinetic energy 84% O and 15% W), 1.55 from that at 145 cm⁻¹ (36% K, 27% Lu, 22% W and 15% O) and 1.14 from that at 130 cm⁻¹ (50% K, 26% Lu and 15% W). The lowest vibration that adds 0.1 or more is at 109 cm⁻¹ (64% K, 14% W, 12% Lu and 10% O), and adds 0.94. The polar vibrations' mean frequency, weighted by what each adds and taken over inverse squares, is 181 cm⁻¹.", "Optical vibrations at Γ, without the longitudinal shift, run from 55 to 903 cm⁻¹, and number 69. The lowest one's kinetic energy is 53% Lu and 37% W, and the highest one's 97% O. With the field that a long polar wave brings, the highest frequency in any direction is 904 cm⁻¹."]}, "run_times": {"this_calculation": ["Our DFT code, PBE+U DFPT Γ-point phonons, permittivity and Born charges with their ground state (24 atoms, 3×3×3 k-mesh, 4×4×4 k-mesh for the field's response in a reduced basis): 8.1 min on 16 vCPUs (Intel Xeon)."]}}